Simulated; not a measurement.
{"formula": "Ti3ZnB4", "space_group": "Pmmm", "property": "electric field gradients and quadrupole couplings", "method": {"name": "r²SCAN", "program": "dft", "known_error": "In our tests on 74 crystals, 83 quadrupole couplings of various elements lay typically 10% from the measured ones, and within 25% four times in five, though small ones can be far off."}, "notes": ["The gradients are for atoms at rest. Vzz is the tensor's principal value of largest size. A coupling is the size of eQVzz/h, for the isotope's tabulated quadrupole moment Q (Stone, IAEA, INDC(NDS)-0833, 2021). A site's number counts its element's sites in the structure's order."], "caution": "Some of these results are doubtful; see the notes after them.", "structure": {"cell": {"a": 3.026, "b": 3.242, "c": 8.252}, "sites": [["Ti", "1a", 0, 0, 0], ["Ti", "2s", 0.5, 0, 0.3073], ["Zn", "1g", 0, 0.5, 0.5], ["B", "2r", 0, 0.5, 0.2132], ["B", "2t", 0.5, 0.5, 0.1079]], "relaxed_in": "r²SCAN", "starting_structure": "a calculated one, made by putting other elements into a structure from the Materials Project or the Crystallography Open Database and relaxing it with the learned potential PET-OMat"}, "values": {"sites": {"Ti1": {"Vzz_1e21_V_per_m2": 1.61, "asymmetry": 0.48, "isotope": "49Ti", "quadrupole_coupling_size_MHz": 9.64, "highest_NQR_line_MHz": 2.02}, "Ti2": {"Vzz_1e21_V_per_m2": -2.4, "asymmetry": 0.49, "isotope": "49Ti", "quadrupole_coupling_size_MHz": 14.3, "highest_NQR_line_MHz": 2.99}, "Zn": {"Vzz_1e21_V_per_m2": -0.39, "asymmetry": 0.33, "isotope": "67Zn", "quadrupole_coupling_size_MHz": 1.16, "highest_NQR_line_MHz": 0.342}, "B1": {"Vzz_1e21_V_per_m2": 0.5, "asymmetry": 0.49, "Vzz_axis": "along c", "isotope": "11B", "quadrupole_coupling_size_MHz": 0.49, "highest_NQR_line_MHz": 0.255}, "B2": {"Vzz_1e21_V_per_m2": 0.23, "asymmetry": 0.61, "Vzz_axis": "along b", "isotope": "11B", "quadrupole_coupling_size_MHz": 0.223, "highest_NQR_line_MHz": 0.118}}}, "ground_state": {"method": "r²SCAN", "program": "dft", "energy_above_hull_meV_per_atom": 14, "magnetic_order": "none"}, "notes_on_the_results": {"notes": ["By Löwdin's projections, B1's p orbital along the axis of Vzz holds 0.97 electrons, and the two across it 0.93 each on average; B2's p orbital along the axis of Vzz holds 0.94 electrons, and the two across it 0.88 each on average. These counts move charge from anions to cations, so they compare only between sites with like neighbours, and to about 0.03 electron. In our tests an imbalance of under 0.2 electron followed the gradient poorly.", "At Ti1, Ti2 and Zn, a coarser mesh of k-points may change the gradient by up to a quarter, or by 0.04 × 10²¹ V/m² where it is small."]}, "run_times": {"this_property": ["r²SCAN single point with electric field gradients, 2 runs (8 atoms): 8 s (2,340 k-points) and 16 s (4,788 k-points) on 16 vCPUs (AMD EPYC).", "r²SCAN single point (8 atoms, 1,056 k-points): 18 s on 4 vCPUs (AMD EPYC).", "Together these used 7.6 vCPU-minutes."]}}